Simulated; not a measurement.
{"formula": "Pt2CoGa", "space_group": "I4/mmm", "property": "electric field gradients and quadrupole couplings", "method": {"name": "r²SCAN", "program": "dft", "known_error": "These runs use the DFT code's usual PAW data, as the ground state did."}, "notes": ["The gradients are for atoms at rest. Vzz is the tensor's principal value of largest size. A coupling is the size of eQVzz/h, for the isotope's tabulated quadrupole moment Q (Stone, IAEA, INDC(NDS)-0833, 2021).", "Spin–orbit coupling is left out, which can move the gradients at and beside Pt. In our tests it moved some heavy elements' by next to nothing, and Bi's in Bi₂Se₃ by over half.", "We haven't compared a gradient at Pt with measurement, so the known error doesn't cover it.", "The gradients are those of the magnetic state, whose order, uneven filling of the orbitals or slight distortion can give a site a gradient or an asymmetry that the structure's symmetry forbids. Where it makes a site's atoms differ, the largest is given. An NQR line leaves out the hyperfine field of that order, which would split it.", "The remaining notes are on the crystal's structure and ground state.", "r²SCAN puts the magnetic metals Cr, Fe and Co too low in energy beside many of their compounds, so one that has been made can seem unstable, most of all where that element is among its competing phases.", "r²SCAN can give a metal moments that are too large, or that the real one lacks, and can choose the wrong order."], "caution": "Some of these results are doubtful; see the notes after them.", "structure": {"cell": {"a": 3.925, "c": 7.243}, "sites": [["Pt", "4d", 0, 0.5, 0.25], ["Co", "2a", 0, 0, 0], ["Ga", "2b", 0, 0, 0.5]], "relaxed_in": "r²SCAN", "starting_structure": "a calculated one from the Alexandria database"}, "values": {"sites": {"Pt": {"Vzz_1e21_V_per_m2": 13.9, "asymmetry": 0.0, "Vzz_axis": "along c"}, "Co": {"Vzz_1e21_V_per_m2": -2.18, "asymmetry": 0.0, "isotope": "59Co", "quadrupole_coupling_size_MHz": 22.1, "highest_NQR_line_MHz": 4.75}, "Ga": {"Vzz_1e21_V_per_m2": -1.51, "asymmetry": 0.0, "isotope": "69Ga", "quadrupole_coupling_size_MHz": 6.26, "highest_NQR_line_MHz": 3.13}}}, "ground_state": {"method": "r²SCAN", "program": "dft", "energy_above_hull_meV_per_atom": 2, "magnetic_order": "ferromagnetic"}, "notes_on_the_results": {"notes": ["By Löwdin's projections in the DFT code, Pt's d orbitals hold 9.03 electrons, and dxy + dx²−y² − (dxz + dyz)/2 − dz² is −0.04, with z along the axis of Vzz. These counts move charge from anions to cations, so they compare only between sites with like neighbours, and to about 0.03 electron. A positive imbalance makes Vzz more positive, but uneven p orbitals, which aren't counted, often outweigh it.", "The gradient at Pt is what is left of large parts that cancel.", "At Co and Ga, a coarser mesh of k-points may change the gradient by up to a quarter, or by 0.04 × 10²¹ V/m² where it is small."]}, "run_times": {"this_property": ["r²SCAN single point with electric field gradients (4 atoms, 18,000 k-points, spin-polarised): 74 s on 16 vCPUs (Intel Xeon).", "r²SCAN single point with electric field gradients on a coarser k-mesh as a check (4 atoms, 7,776 k-points, spin-polarised): 3.2 min on 4 vCPUs (Intel Xeon).", "r²SCAN single point (4 atoms, 3,888 k-points, spin-polarised): 91 s on 4 vCPUs (AMD EPYC).", "Together these used 39 vCPU-minutes."]}}